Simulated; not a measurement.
{"formula": "Cd2TeSe", "space_group": "P-4m2", "property": "point defect", "of": {"defect": "Li on Cd's site"}, "method": {"name": "DD-RSH-CAM supercell at one k-point, with the atoms held where r²SCAN+rVV10 left them after a search in PBEsol, and corrected for its size", "program": "VASP 6.6.1, with our DFT code for the band gap and the permittivities, and pydefect 0.10.1 for the correction", "known_error": "Four deep acceptors' levels were 0.4 to 1.2 eV deeper than measured."}, "notes": ["Charges from +1 to −1 were calculated, in a supercell of 48 atoms whose images lie 11.8 Å apart. There, at one mean-value k-point, away from Γ, VASP relaxed ten defect structures with PBEsol, and then, with r²SCAN+rVV10, the best at each charge that the defect held. A relaxation stops, often at its first step in the second functional, once it is predicted to gain under 4 meV more in the first or 8 meV in the second, and that gain is counted. One that runs out of steps may have up to 50 meV left. The size correction (after Kumagai and Oba) uses a static permittivity of 10.3 to 10.4 by axis.", "This Li has no valence electron left to give once the defect's charge is −1, so at +1 the further holes are on the host's atoms. Only the nearest neighbours are listed, so longer bonds may be left out.", "The remaining notes are on the crystal's structure and ground state.", "Without spin–orbit coupling, a narrow gap in r²SCAN+rVV10 of a compound of Sb, Te, Hg or Tl can be too wide as well as too narrow.", "With spin–orbit coupling a gap in r²SCAN+rVV10 is usually too narrow, so it needn't be nearer the real one than the gap without."], "caution": "Some of these results are doubtful; see the notes after them.", "structure": {"cell": {"a": 4.47, "c": 6.284}, "sites": [["Cd", "2g", 0, 0.5, 0.2679], ["Te", "1a", 0, 0, 0], ["Se", "1c", 0.5, 0.5, 0.5]], "relaxed_in": "r²SCAN+rVV10", "starting_structure": "a calculated one from the Materials Project"}, "values": {"host_band_gap_eV": 1.76, "stable_charges": [1, 0, -1], "transition_levels": [{"charges": "+1/0", "above_valence_band_eV": 0.04, "below_conduction_band_eV": 1.73}, {"charges": "0/-1", "above_valence_band_eV": 0.06, "below_conduction_band_eV": 1.7, "kind": "shallow acceptor"}]}, "ground_state": {"method": "r²SCAN+rVV10", "program": "our DFT code", "energy_above_hull_meV_per_atom": 15, "magnetic_order": "none"}, "notes_on_the_results": {"notes": ["VASP then ran DD-RSH-CAM on three of the defect's structures and on the perfect cell, with the atoms held. Those are the states that were stable in r²SCAN or might become so, and the hybrid hasn't tested any other charge. The valence-band top is the perfect cell's highest level, moved by r²SCAN's step from its k-point to the true top, and the gap of 1.8 eV is DD-RSH-CAM's by our DFT code. These values leave out spin–orbit coupling, which narrows the ground state's gap by 0.22 eV. DD-RSH-CAM's share of exact exchange falls from 100% at short range to 14% at long range, which is the inverse of the crystal's electronic permittivity, and is half way between at 0.4 Å.", "As the Fermi level rises through the gap, the defect's charge goes from +1 to 0, then −1. (+1/0) lies 0.04 eV above the valence-band top and 1.73 eV below the conduction-band bottom. (0/−1) is shallow: no deeper state of its hole was found, and a hydrogen-like model with a calculated band mass of 0.47 free-electron masses binds it by roughly 0.06 eV.", "Counting from the valence-band top, the study from r²SCAN+rVV10's energies, in HSE06's gap of 1.4 eV, has (0/−1) shallow, about 0.06 eV from the valence-band top by a hydrogen-like model.", "At a charge of −1, it has 2 Se at 2.56 Å and 2 Te at 2.73 Å, where Cd had 2 Se at 2.67 Å and 2 Te at 2.80 Å. At a charge of +1, it has 2 Se at 2.49 to 2.53 Å and 2 Te at 2.59 Å, where Cd had 2 Se at 2.67 Å and 2 Te at 2.80 Å, and lies 0.4 Å off the site, and 2 Se atoms have moved 1.1 Å off their sites, and two Se have formed a bond of 2.42 Å.", "In DD-RSH-CAM some of the charge is in a band at a charge of 0, so that state is left out.", "These further numbers aren't settled. A state at a charge of 0 isn't counted, since some of the charge is in a band. If it is counted, then by DD-RSH-CAM's own states, at +1, 0 and −1, (0/−1) lies 0.37 eV above the valence-band top. The energy of so spread a hole depends on the cell. At its one k-point, the perfect crystal's highest filled level lies 0.08 eV below the valence-band top, and the hole gains up to 0.22 eV by exchange with itself.", "A shallow level's depth isn't the hybrid's own, since the model takes its mass and permittivity from the study in r²SCAN. The level (+1/0) lies so near the valence-band top that the charge +1 may not be stable."]}, "run_times": {"this_property": ["Our DFT code, r²SCAN DFPT permittivity and Born charges with their ground state (4 atoms, 245 k-points, 1,296-point k-mesh for the density and further k-points of its own for the field's response): 49 s on 4 vCPUs (Intel Xeon 6975P-C).", "Our DFT code, RPA@r²SCAN dielectric matrix at one q-point with its ground state (4 atoms, 4 k-points, 1,127 empty bands, 150 eV screening cutoff): 8 s on 16 vCPUs (AMD EPYC).", "Our DFT code, DD-RSH-CAM single point (4 atoms, 108 k-points): 25 s on 16 vCPUs (AMD EPYC).", "Our DFT code, r²SCAN single point, 2 runs (4 atoms): 7 s (72 k-points) and 9 s (294 k-points) on 4 vCPUs (AMD EPYC).", "Our DFT code, r²SCAN single point with band energies, 3 runs (4 atoms, 245 k-points): from 7 s (bands at 3 k-points) to 16 s (bands at 100 k-points) on 4 vCPUs (AMD EPYC), summing to 33 s.", "Our DFT code, HSE06 single point (4 atoms, 108 k-points): 19 s on 16 vCPUs (AMD EPYC).", "Our DFT code, r²SCAN DFPT Γ-point phonons, permittivity and Born charges with their ground state (4 atoms, 245 k-points, 1,296-point k-mesh for the density and further k-points of its own for the field's response): 25 s on 16 vCPUs (AMD EPYC).", "pydefect, finite-size charge corrections, 11 runs: 1 to 3 s each on 4 vCPUs (AMD EPYC), summing to 21 s.", "Its runs, timed or not, include those on the perfect crystal, and the semilocal search for the defect's structures."]}}